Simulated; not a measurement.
{"formula": "Ca4IrGe", "space_group": "C2/c", "property": "relaxed structure and formation energy", "method": {"name": "r²SCAN", "program": "our DFT code", "known_error": "On alloys and other crystals with few anions or none in our tests, it missed measured formation enthalpies by 0.05 eV per atom and volumes by 1.5% on average. Its competing phases and elements may have used any of our builds. Put on one zero, their energies agreed within 0.13 meV per atom in nine of ten, but about one magnetic run in fifty ended in another state."}, "notes": ["A learned potential took the relaxation's first steps, and DFT finished it. No distortion of lower symmetry was looked for, except any that an order of spins or orbitals brings, so the crystal may be unstable against one.", "The values with spin–orbit coupling rest on a further run, with no atom moved and the spins started along c. All the others leave it out. In our tests on six compounds, our DFT code and VASP differed by 0.01 eV per atom on average in the coupling's effect on the formation energy.", "The hull is built from a list of measured and predicted phases of these elements, in the same method. Most of those were relaxed by a learned potential and then loosely by DFT, which in a few left the potential's cell as it was.", "In our tests the cohesive energies of 22 transition metals missed by 0.4 eV per atom on average, and a compound carries its elements' errors in proportion.", "The states at the Fermi level are averaged over about 0.1 eV.", "A label such as Ca1 counts that element's sites, in the structure's order.", "The formation energy is relative to fcc Ca, fcc Ir and diamond Ge.", "Our list of phases has no other structure of this formula, so none was compared."], "caution": "Some of these results are doubtful; see the notes after them.", "values": {"formation_energy_eV_per_atom": -0.499, "energy_above_hull_meV_per_atom": 48, "cohesive_energy_eV_per_atom": 3.72, "band_gap_eV": 0.0, "states_at_fermi_level_per_eV_per_atom": 0.49, "unenhanced_sommerfeld_coefficient_mJ_per_K2_per_mol_of_atoms": 1.15, "density_g_per_cm3": 4.2, "volume_Å3_per_atom": 27.98, "magnetic_order": "ferromagnetic", "kind_of_order_is_decided_in_this_method": false, "net_moment_μB_per_formula_unit": 0.35, "formation_energy_with_spin_orbit_eV_per_atom": -0.487, "band_gap_with_spin_orbit_eV": 0.0, "states_at_fermi_level_with_spin_orbit_per_eV_per_atom": 0.48, "dimensions_of_bonding": 3, "is_polar": false, "nearest_neighbours_Å": {"Ca–Ir": 2.9, "Ca–Ge": 3.08}, "neighbours": {"Ca1": "2 Ir at 2.97 and 2.98 Å, 2 Ge at 3.11 and 3.14 Å and 8 Ca at 3.41 to 3.80 Å", "Ca2": "2 Ir at 2.90 and 2.92 Å, 2 Ge at 3.08 and 3.20 Å and 8 Ca at 3.41 to 3.80 Å", "Ir": "8 Ca at 2.90 to 2.98 Å and 2 Ir at 3.15 Å", "Ge": "8 Ca at 3.08 to 3.20 Å"}, "lowest_mixture_of_other_formulas": [{"formula": "Ca2Ge", "space_group": "Pnma", "share_of_atoms": 0.5, "formation_energy_eV_per_atom": -0.723, "structure_is_from": "the Materials Project"}, {"formula": "Ca5Ir2", "space_group": "C2/c", "share_of_atoms": 0.438, "formation_energy_eV_per_atom": -0.347, "structure_is_from": "Alexandria"}, {"formula": "CaIr2", "space_group": "P6_3/mmc", "share_of_atoms": 0.062, "formation_energy_eV_per_atom": -0.545, "structure_is_by_analogy": true}], "energy_above_that_mixture_meV_per_atom": 48}, "structure": {"cell": {"a": 9.158, "b": 13.527, "c": 6.304, "beta": 120.68}, "sites": [["Ca", "8f", 0.1209, 0.1728, 0.0823], ["Ca", "8f", 0.2068, 0.4416, 0.2826], ["Ir", "4e", 0, 0.0028, 0.25], ["Ge", "4e", 0, 0.6373, 0.25]], "relaxed_in": "r²SCAN", "before_relaxation": {"source": "a calculated one from the Alexandria database", "space_group": "C2/c", "cell": {"a": 9.192, "b": 13.623, "c": 6.301, "beta": 120.13}, "sites": [["Ca", "8f", 0.1204, 0.1724, 0.0809], ["Ca", "8f", 0.2065, 0.4408, 0.2849], ["Ir", "4e", 0, 0.0026, 0.25], ["Ge", "4e", 0, 0.6376, 0.25]]}}, "notes_on_the_results": {"notes": ["The magnetic order is undecided, since no order with opposed spins was tried. DFT often gives a metal weak moments that the real one lacks, so this one's may not be real."]}, "run_times": {"relaxation_and_ground_state": ["The learned potential PET-MAD, first guess at the structure, which DFT may not use (12 atoms): 8 s on 4 vCPUs (Intel Xeon).", "Our DFT code, r²SCAN single point, 2 runs (12 atoms): 22 s (105 k-points, light settings) and 67 s (36 k-points, spin-polarised) on 4 vCPUs (Intel Xeon).", "Our DFT code, r²SCAN single point, 4 runs (12 atoms): from 15 s (288 k-points) to 48 s (288 k-points, spin-polarised) on 16 vCPUs (Intel Xeon), summing to 96 s.", "Our DFT code, r²SCAN relaxation (12 atoms, 120 k-points, spin-polarised, 4 steps): 47 s on 16 vCPUs (Intel Xeon).", "Our DFT code, r²SCAN single point with band energies (12 atoms, 288 k-points, bands at 203 k-points, spin-polarised): 71 s on 16 vCPUs (Intel Xeon).", "Our DFT code, r²SCAN single point with density of states (12 atoms, 60 k-points, 480-point k-mesh for the density of states, spin-polarised): 36 s on 16 vCPUs (Intel Xeon).", "Our DFT code, r²SCAN+SOC single point with density of states (12 atoms, 60 k-points, 480-point k-mesh for the density of states): 2.5 min on 16 vCPUs (Intel Xeon).", "Together these used 1.9 vCPU-hours."]}}